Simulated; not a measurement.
{"formula": "Sr8Rh3NbO16", "space_group": "I-42m", "property": "band gap", "method": {"name": "HSE06, without phonons or spin–orbit coupling", "program": "dft", "known_error": "In our one test on a magnet of a 4d or 5d metal HSE06's gap was about 2 eV wider than the measured one, and in 44 magnetic insulators of 3d metals it missed by 0.7 eV on average."}, "notes": ["Whether the gap is direct is left open, since the calculated cell is nearly 4 copies of a smaller one, whose bands it folds together.", "An atomic sphere holds only a third to three quarters of a 4d or 5d ion's spin.", "The remaining notes are on the crystal's structure and ground state.", "Without a U, r²SCAN can turn an insulating oxide or halide with moments into a metal.", "r²SCAN can give a metal moments that are too large, or that the real one lacks, and can choose the wrong order."], "caution": "Some of these results are doubtful; see the notes after them.", "structure": {"cell": {"a": 5.513, "c": 25.577}, "sites": [["Sr", "4e", 0, 0, 0.1766], ["Sr", "4e", 0, 0, 0.3221], ["Sr", "8h", 0, 0.5, 0.0746], ["Rh", "2a", 0, 0, 0], ["Rh", "4d", 0, 0.5, 0.25], ["Nb", "2b", 0, 0, 0.5], ["O", "4e", 0, 0, 0.0814], ["O", "4e", 0, 0, 0.4203], ["O", "8h", 0, 0.5, 0.1695], ["O", "8i", 0.2091, 0.2091, 0.2498], ["O", "8i", 0.248, 0.248, 0.5]], "relaxed_in": "r²SCAN", "starting_structure": "a guess, made by putting other elements into another crystal's structure, and relaxing or resizing it with learned potentials"}, "values": {"band_gap_eV": 0.36, "gap_type": null, "least_direct_gap_eV": null, "sizes_of_the_largest_moments_within_atomic_spheres_μB": {"Rh": 0.56, "O": 0.1}}, "ground_state": {"method": "r²SCAN", "program": "dft", "energy_above_hull_meV_per_atom": 2, "band_gap_eV": 0.0, "magnetic_order": "ferromagnetic", "kind_of_order_is_decided_in_this_method": false}, "notes_on_the_results": {"notes": ["HSE06's state is the lower of two that were found with the d or f orbitals filled differently, by 7 meV per atom.", "HSE06 can hold up moments and open a false gap in a compound of a 4d or 5d metal that is really a metal, as many ruthenates and molybdates are.", "The remaining notes are on the crystal's structure and ground state.", "The crystal's relaxation began in space group I-4 with 28 atoms in the primitive cell, and ended within 0.03 Å of the higher symmetry of space group I-42m.", "The magnetic order is undecided, since the lowest states are too close to rank with confidence.", "The Rh ions lie on a symmetry axis and, by a rough count from the net moment, may have their d level partly filled. Uniform strains that split it led to no clearly lower state, but no run started from a Jahn–Teller distortion that alternates from ion to ion. So r²SCAN could have missed a gap that needs such a distortion, or an order of the orbitals or charges.", "The ground state leaves out spin–orbit coupling, which is strong on Rh, and can change or remove the moments, and with them the order and any gap."]}, "run_times": {"this_property": ["HSE06 single point with band energies, 6 runs (28 atoms, 75 k-points, spin-polarised): from 22 min (bands at 8 k-points) to 29 min (bands at 14 k-points) on 32 vCPUs (AMD EPYC), summing to 2.5 h.", "PBEsol+U single point, 3 runs (28 atoms, 9 k-points, spin-polarised): 36 s to 2.0 min each on 4 vCPUs (AMD EPYC), summing to 4.4 min.", "PBEsol+U single point, 2 runs (28 atoms, 9 k-points, spin-polarised): 59 to 62 s each on 16 vCPUs (AMD EPYC).", "PBEsol+U search for the lowest filling of the orbitals (28 atoms, 9 k-points, spin-polarised, light settings): 7.5 min on 4 vCPUs (AMD EPYC).", "PBEsol+U single point (28 atoms, 9 k-points, spin-polarised): 33 s on 4 vCPUs (AMD EPYC).", "Together these used 83 vCPU-hours."]}}